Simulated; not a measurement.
{"formula": "MgCdTe2", "space_group": "R3m", "property": "Raman spectrum", "method": {"name": "harmonic modes at Γ, from force constants by displacements in r²SCAN+rVV10, and Born charges and Raman tensors by perturbation theory in r²SCAN, with Placzek's formula for a powder's areas at 532 nm and 300 K, off resonance", "program": "The DFT code, with our own scripts for the modes, their symmetries and their areas", "known_error": "In our tests on 40 insulators, half of 110 measured Raman lines were met within 1.4%, and nine in ten within 7%; the line of largest area was the one that is measured strongest in 8 of 10 crystals (whose spectra we took from memory), and no efficiency was set against a measured one."}, "notes": ["Strongest means of largest area. Widths aren't calculated, and a narrow line may stand taller.", "Only a few kinds of bond are examined in naming a mode's motion, so it may also stretch others.", "The values leave out spin–orbit coupling.", "The remaining notes are on the crystal's structure and ground state.", "The gap in r²SCAN+rVV10 is typically 20 to 30% too narrow, by our tests.", "With spin–orbit coupling a gap in r²SCAN+rVV10 is usually too narrow, so it needn't be nearer the real one than the gap without."], "caution": "Some of these results are doubtful; see the notes after them.", "values": {"lines_allowed_by_symmetry": 6, "strongest_line_cm-1": 117, "strongest_line_percent_of_area": 53, "strongest_line_efficiency_1e-9_per_cm_per_sr": 110, "total_efficiency_1e-9_per_cm_per_sr": 210, "lines": [{"frequency_cm-1": 33, "symmetry": "E", "area_percent_of_strongest": null, "kinetic_energy_and_motion": "Te 69%, Cd 22%"}, {"frequency_cm-1": 117, "symmetry": "A1", "area_percent_of_strongest": 100, "kinetic_energy_and_motion": "Te 76%, Cd 21%"}, {"frequency_cm-1": 141, "symmetry": "E", "area_percent_of_strongest": 31, "kinetic_energy_and_motion": "Te 50%, Cd 50%; stretches Cd–Te"}, {"frequency_cm-1": 142, "symmetry": "A1", "area_percent_of_strongest": 41, "kinetic_energy_and_motion": "Te 50%, Cd 50%; stretches Cd–Te"}, {"frequency_cm-1": 244, "symmetry": "E", "area_percent_of_strongest": 8, "kinetic_energy_and_motion": "Mg 84%, Te 16%; stretches Mg–Te"}, {"frequency_cm-1": 254, "symmetry": "A1", "area_percent_of_strongest": 9, "kinetic_energy_and_motion": "Mg 91%; stretches Mg–Te"}], "optical_modes_by_where_symmetry_allows_them": {"Raman and infrared": "3A1 + 3E"}, "mean_electronic_permittivity": 6.08}, "structure": {"cell": {"a": 4.585, "c": 22.399}, "sites": [["Mg", "3a", 0, 0, 0], ["Cd", "3a", 0, 0, 0.4986], ["Te", "3a", 0, 0, 0.3725], ["Te", "3a", 0, 0, 0.8755]], "relaxed_in": "r²SCAN+rVV10", "starting_structure": "a calculated one from the Alexandria database"}, "ground_state": {"method": "r²SCAN+rVV10", "program": "dft", "energy_above_hull_meV_per_atom": 2, "magnetic_order": "none"}, "notes_on_the_results": {"notes": ["Its lines under 50 cm⁻¹ aren't counted among the strongest, in the shares or in the efficiencies. They lie close to the laser's own line, and their areas go nearly as the inverse square of an unsure frequency. As calculated, and in percent of the strongest line above 50 cm⁻¹, the area is 667 at 33 cm⁻¹.", "In the vibration at 117 cm⁻¹, with the largest move of an atom taken as 0.1 Å, the first-order changes of length include +0.03 to +0.05 Å for Mg–Te (2.79 Å long) and −0.06 to +0.01 Å for Cd–Te (2.82 Å long).", "With a least direct gap of only 1.85 eV in r²SCAN+rVV10, the Raman strengths are rough, and in our test a gap of 1.2 eV gave ZnO the wrong strongest line. They grow fast as a gap narrows, so any error in the gap shows in them, and a laser of 2.33 eV that is near the real gap, or above it, gives other strengths, by resonance.", "Polar modes are given at their transverse frequencies, with only the Raman area that is scattered within about 15 cm⁻¹ of those. Their longitudinal and oblique waves scatter at other frequencies, up to 279 cm⁻¹, and are left out of the lines, the total and the shares.", "A separate calculation of its harmonic spectrum, by frozen waves, found no imaginary mode at its own wavevectors."]}, "run_times": {"this_property": ["r²SCAN+rVV10 finite-difference Γ-point phonons with their ground state (4 atoms, 108 k-points): 16 s on 16 vCPUs (AMD EPYC).", "r²SCAN DFPT permittivity and Born charges with their ground state (4 atoms, 108 k-points, 500-point k-mesh for the density and further k-points of its own for the field's response): 60 s on 4 vCPUs (AMD EPYC).", "r²SCAN DFPT Raman tensors and χ⁽²⁾ with their ground state (4 atoms, 5×5×5 k-mesh, 12×12×12 k-mesh for the density and further k-points of its own for the field's response): 2.8 min on 16 vCPUs (AMD EPYC).", "Together these used 52 vCPU-minutes."]}}